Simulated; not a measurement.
{"formula": "LaAg2Sn", "space_group": "Fm-3m", "property": "Bader charges", "method": {"name": "r²SCAN, with Bader's analysis of the density", "program": "our DFT code", "known_error": "In our tests on over 100 crystals, our DFT code's and VASP's mean charges of an element differed by 0.01 e in the median, and by about 0.3 e at most, in perchlorates, where our DFT code's match a calculation with all the electrons."}, "notes": ["A Bader charge is not an oxidation state: in a salt it's usually smaller, and in an alloy it also counts how the atoms share the space.", "Our own script averages the atoms' charges, and gives any maximum of the density on a bond between two like atoms of a non-metal or metalloid to those atoms.", "Electrons between the atoms, as in an electride, count as an atom's unless the density has a maximum there.", "The values leave out spin–orbit coupling."], "values": {"mean_charges_e": {"La": 1.45, "Ag": -0.54, "Sn": -0.37}, "mean_basin_volumes_Å3": {"La": 21.6, "Ag": 22.4, "Sn": 27.0}}, "structure": {"cell": {"a": 7.204}, "sites": [["La", "4a", 0, 0, 0], ["Ag", "8c", 0.25, 0.25, 0.25], ["Sn", "4b", 0.5, 0.5, 0.5]], "relaxed_in": "r²SCAN", "starting_structure": "a calculated one from the Materials Project"}, "ground_state": {"method": "r²SCAN", "program": "our DFT code", "energy_above_hull_meV_per_atom": 129, "magnetic_order": "none"}, "run_times": {"this_property": ["Our DFT code, r²SCAN single point with Bader charges (4 atoms, 13×13×13 k-mesh): 13 s on 4 vCPUs (AMD EPYC)."]}}